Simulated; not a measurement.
{"formula": "SrLaCuTe2S", "space_group": "Cmcm", "property": "band gap under pressure", "method": {"name": "r²SCAN+rVV10, from cells of slightly less and more volume with the shape and atoms relaxed, at 0 K", "program": "dft", "known_error": "In our tests of r²SCAN on nine mostly stiff crystals without moments, the gap's dE/d ln V was on average 1.0 eV from the measured one and its dE/dP 7 meV per GPa, though a soft crystal's error per GPa can be many times that."}, "notes": ["The slopes leave out spin–orbit coupling, which can change them.", "The remaining notes are on the crystal's structure and ground state.", "r²SCAN+rVV10 puts Cu's and Ag's filled d levels too high, so such a compound's gap is typically 0.6 to 1.1 eV too narrow, and can close.", "With spin–orbit coupling a gap in r²SCAN+rVV10 is usually too narrow, so it needn't be nearer the real one than the gap without."], "caution": "Some of these results are doubtful; see the notes after them.", "values": {"gap_slope_with_pressure_meV_per_GPa": -53.5, "gap_slope_with_log_volume_eV": 2.63, "least_direct_gap_slope_with_log_volume_eV": 1.81, "hydrostatic_bulk_modulus_GPa": 49.1}, "structure": {"cell": {"a": 4.302, "b": 14.271, "c": 10.925}, "sites": [["Sr", "4c", 0, 0.2812, 0.25], ["La", "4a", 0, 0, 0], ["Cu", "4c", 0, 0.5253, 0.25], ["Te", "8f", 0, 0.3481, 0.5747], ["S", "4c", 0, 0.9353, 0.25]], "relaxed_in": "r²SCAN+rVV10", "starting_structure": "a calculated one from the Open Quantum Materials Database"}, "ground_state": {"method": "r²SCAN+rVV10", "program": "dft", "energy_above_hull_meV_per_atom": 84, "band_gap_eV": 0.97, "band_gap_with_spin_orbit_eV": 0.81, "magnetic_order": "none"}, "notes_on_the_results": {"notes": ["With 2% less and more volume (steps of 0.02 in ln V), and the shape and atoms relaxed, the pressure changes by +1.03 and −0.94 GPa, which is a bulk modulus of 49.1 GPa. Each 1% of volume changes a by 0.36%, b by 0.36% and c by 0.28%.", "The r²SCAN+rVV10 gap changes by −53 meV when squeezed and by +52 meV when stretched, so dE/d ln V is 2.63 eV and dE/dP is −53.5 meV per GPa.", "The least direct gap changes by −37 meV when squeezed and by +36 meV when stretched, so its dE/d ln V is 1.81 eV and its dE/dP is −36.9 meV per GPa.", "Its elastic constants didn't settle whether the structure is mechanically stable, and these results are for it with its symmetry kept."]}, "run_times": {"this_property": ["r²SCAN+rVV10 relaxation in a fixed cell, 6 runs (12 atoms, 108 k-points): from 11 s (1 step) to 28 s (5 steps) on 16 vCPUs (AMD EPYC), summing to 1.9 min.", "r²SCAN+rVV10 single point with band energies, 3 runs (12 atoms, 48 k-points, bands at 56 k-points): 10 to 13 s each on 16 vCPUs, summing to 34 s.", "Together these used 40 vCPU-minutes."]}}